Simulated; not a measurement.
{"formula": "PbHgCl4", "space_group": "C2/c", "property": "spin–orbit splittings at the band edges", "method": {"name": "r²SCAN with spin–orbit coupling", "program": "dft", "known_error": "In our tests on 11 semiconductors with no atom heavier than tellurium, r²SCAN's split-off energies were typically 5% under the measured ones (in Carrier and Wei, arXiv:cond-mat/0403409), while its gaps are usually too narrow, and its spin splittings have had only one test against measurement (Sakano et al., arXiv:1205.3005)."}, "notes": ["The bands, and so the gap, were made self-consistent with spin–orbit coupling, with no atom moved.", "The crystal has an inversion, which with time reversal keeps every level twofold, so no band's spins are split.", "Coordinates of k are in the reciprocal axes of the conventional cell.", "The remaining notes are on the crystal's structure and ground state.", "Without spin–orbit coupling, the gap in r²SCAN+rVV10 of a halide of Tl or Pb is typically about 10% too narrow.", "With spin–orbit coupling a gap in r²SCAN+rVV10 is usually too narrow, so it needn't be nearer the real one than the gap without."], "caution": "The crystal's structure or ground state is in some doubt; see the notes after the results.", "values": {"r²SCAN_gap_without_the_coupling_eV": 3.08, "r²SCAN_gap_with_the_coupling_eV": 2.98, "valence_top_at": "zone-boundary point k = (0, 1, 0)", "conduction_bottom_at": "near k = (0.08, 0.98, 0.27)", "valence_spin_splitting_meV": 0, "valence_spin_splitting_coefficient_α_eV_Å": 0, "conduction_spin_splitting_meV": 0, "conduction_spin_splitting_coefficient_α_eV_Å": 0}, "structure": {"cell": {"a": 9.288, "b": 14.302, "c": 6.691, "beta": 132.94}, "sites": [["Pb", "4e", 0, 0.1391, 0.25], ["Hg", "4e", 0, 0.5982, 0.25], ["Cl", "8f", 0.1672, 0.2869, 0.6555], ["Cl", "8f", 0.2309, 0.0364, 0.7875]], "relaxed_in": "r²SCAN+rVV10", "starting_structure": "a calculated one from the Alexandria database"}, "ground_state": {"method": "r²SCAN+rVV10", "program": "dft", "energy_above_hull_meV_per_atom": 27, "magnetic_order": "none"}, "notes_on_the_results": {"notes": ["Without the coupling, neither edge is a threefold level that lies clear of the other bands, so no split-off energy is given.", "The remaining notes are on the crystal's structure and ground state.", "The crystal's strongest bonds, judged by their lengths, formed layers before its relaxation, and now form a three-dimensional network."]}, "run_times": {"this_property": ["r²SCAN single point, 2 runs (12 atoms): 15 s (32 k-points) and 26 s (128 k-points) on 4 vCPUs (Intel Xeon).", "r²SCAN single point with band energies (12 atoms, 32 k-points, bands at 82 k-points): 12 s on 16 vCPUs (Intel Xeon).", "r²SCAN single point with band energies (12 atoms, 32 k-points, bands at 15 k-points): 31 s on 4 vCPUs (Intel Xeon).", "r²SCAN+SOC single point with band energies (12 atoms, 32 k-points, with a search for the band edges over many further k-points): 24 s on 16 vCPUs (Intel Xeon).", "Together these used 14 vCPU-minutes."]}}